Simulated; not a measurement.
{"formula": "CdBr2", "space_group": "R-3m", "property": "Bader charges", "method": {"name": "r²SCAN+rVV10, with Bader's analysis of the density", "program": "our DFT code", "known_error": "In our tests on over 100 crystals, our DFT code's and VASP's mean charges of an element differed by 0.01 e in the median, and by about 0.3 e at most, in perchlorates, where our DFT code's match a calculation with all the electrons."}, "notes": ["A Bader charge is not an oxidation state: in a salt it's usually smaller, and in an alloy it also counts how the atoms share the space.", "Our own script averages the atoms' charges, and gives any maximum of the density on a bond between two like atoms of a non-metal or metalloid to those atoms.", "The remaining notes are on the crystal's structure and ground state.", "The gap of a halide in r²SCAN+rVV10 is typically 25 to 35% too narrow, by our tests."], "structure": {"cell": {"a": 3.98, "c": 37.706}, "sites": [["Cd", "3a", 0, 0, 0], ["Cd", "3b", 0, 0, 0.5], ["Br", "6c", 0, 0, 0.1251], ["Br", "6c", 0, 0, 0.2918]], "relaxed_in": "r²SCAN+rVV10", "starting_structure": "a calculated one from the Open Quantum Materials Database"}, "values": {"mean_charges_e": {"Cd": 1.08, "Br": -0.54}, "mean_basin_volumes_Å3": {"Cd": 16.8, "Br": 34.5}}, "ground_state": {"method": "r²SCAN+rVV10", "program": "our DFT code", "energy_above_hull_meV_per_atom": 0, "magnetic_order": "none"}, "run_times": {"this_property": ["Our DFT code, r²SCAN+rVV10 single point with Bader charges (6 atoms, 256 k-points): 12 s on 4 vCPUs (AMD EPYC)."]}}